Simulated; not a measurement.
{"formula": "Na3GaS3", "space_group": "P2_1/c", "property": "surface energy and band edges", "of": {"face": "(1 0 -2)", "termination": "Na, with Na at 0.33 Å and 2 S at 0.92 Å beneath it as cut"}, "method": {"name": "r²SCAN on a slab, with HSE06 for the band edges that are marked so", "program": "dft", "known_error": "In our tests on ten faces, ionisation energies were on average 0.4 eV off in HSE06 and 0.8 in r²SCAN, and up to 1.1 and 1.7 too low (MgO), and seven faces' affinities 0.3 and 0.4 eV off on average, and up to 0.9 and 1.2; the surface energy is untested."}, "notes": ["The band edges are the crystal's own, and leave out the face's states in the gap.", "The cut breaks 15.8 Na–S (2.76 to 2.91 Å) bonds per nm², for the two new faces together.", "The slab is bare and stoichiometric. A learned potential (PET-OMat) chose its cut and starting positions, from which r²SCAN relaxed it, with its middle held. A reconstruction may have been missed.", "The remaining notes are on the crystal's structure and ground state.", "The gap in r²SCAN is typically 20 to 30% too narrow, by our tests."], "caution": "Some of these results are doubtful; see the notes after them.", "structure": {"cell": {"a": 7.17, "b": 6.903, "c": 14.47, "beta": 118.94}, "sites": [["Na", "4e", 0.0672, 0.0365, 0.29], ["Na", "4e", 0.2722, 0.5044, 0.6104], ["Na", "4e", 0.3076, 0.0043, 0.6012], ["Ga", "4e", 0.332, 0.6416, 0.4168], ["S", "4e", 0.0491, 0.7447, 0.9258], ["S", "4e", 0.3431, 0.7417, 0.2725], ["S", "4e", 0.3538, 0.1969, 0.9302]], "relaxed_in": "r²SCAN", "starting_structure": "a calculated one from the Materials Project", "slab": {"atoms": 84, "thickness_A": 18.6, "surface_cell": {"a": 6.9, "b": 14.64, "gamma": 90.0}}}, "values": {"surface_energy_J_per_m2": 0.38, "ionisation_energy_eV": 4.63, "electron_affinity_eV": 1.12, "ionisation_energy_hse06_eV": 5.07, "electron_affinity_hse06_eV": 1.09, "gap_at_face_eV": 3.31, "empty_surface_states_below_conduction_bottom_eV": 0.2, "tensile_surface_stress_averaged_over_directions_N_per_m": 0.1, "outer_atoms_move_out_from_slab_middle_A": {"Na": -0.21}}, "ground_state": {"method": "r²SCAN", "program": "dft", "energy_above_hull_meV_per_atom": 0, "magnetic_order": "none"}, "notes_on_the_results": {"notes": ["Relaxing moves Na atoms by up to 1.1 Å, so the values are of a face that has rearranged, and may no longer end as it was cut.", "The lowest of the face's empty states lies only 1.32 eV under the vacuum level, and so may reach well outside the face.", "Another cut of this face gives 0.32 J/m²."]}, "run_times": {"this_property": ["The learned potential PET-OMat, first guess at the structure, which DFT may not use (28 atoms): 14 s on 4 vCPUs (Intel Xeon).", "The learned potential PET-OMat, screening and relaxations of candidate slabs, 3 runs (at most 128 atoms): from 68 s (1 face) to 12 min (13 faces) on 16 vCPUs (AMD EPYC), summing to 15 min.", "r²SCAN relaxation in a fixed cell, 3 runs (cell with vacuum): from 65 s (28 atoms, 9 k-points, 5 steps) to 2.3 min (56 atoms, 6 k-points, 6 steps) on 4 vCPUs (Intel Xeon), summing to 5.0 min.", "r²SCAN relaxation in a fixed cell, 5 runs (cell with vacuum): from 28 s (56 atoms, 9 k-points, 4 steps) to 59 s (84 atoms, 6 k-points, 4 steps) on 16 vCPUs (AMD EPYC), summing to 3.5 min.", "r²SCAN single point, 10 runs: from 24 s (28 atoms, 4 k-points, cell with vacuum) to 6.1 min (56 atoms, 6 k-points, cell with vacuum) on 4 vCPUs, summing to 12 min.", "r²SCAN single point, 5 runs (cell with vacuum): from 17 s (56 atoms, 6 k-points) to 41 s (84 atoms, 6 k-points) on 16 vCPUs (AMD EPYC), summing to 2.3 min.", "r²SCAN single point with band energies, 4 runs (cell with vacuum): from 65 s to 1.9 min (both of those: 84 atoms, 6 k-points, bands at 14 k-points) on 16 vCPUs (AMD EPYC), summing to 6.2 min.", "r²SCAN single point with band energies, 2 runs (28 atoms, bands at 1 k-point): 14 s (8 k-points) and 15 s (12 k-points) on 4 vCPUs (AMD EPYC).", "HSE06 single point with band energies (28 atoms, 8 k-points, bands at 2 k-points): 27 s on 16 vCPUs (AMD EPYC).", "HSE06 single point, 4 runs (cell with vacuum): from 29 s (28 atoms, 4 k-points) to 52 s (56 atoms, 2 k-points) on 16 vCPUs (AMD EPYC), summing to 2.9 min.", "Together these used 9.2 vCPU-hours.", "These runs were for 4 cuts of its faces together."]}}